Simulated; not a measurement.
{"formula": "C12H17MnN3", "space_group": "P-1", "property": "refractive index and optical absorption", "method": {"name": "r²SCAN+rVV10 by independent particles, moved to HSE06's gap, without excitons, local fields, phonons or spin–orbit coupling", "program": "dft", "known_error": "We have no test on magnets, and in our tests on 54 other crystals with direct gaps over 1.2 eV, it missed the refractive index measured below the gap by 3% on average."}, "notes": ["In a magnet one shift for all transitions is crude, and those within an ion's own shell, which colour many such crystals, are missing.", "The onsets share the error of HSE06's gap. We have no test on such salts of divalent manganese, and in our tests on ten ionic halides without moments, to which it gave 4 to 6 eV, HSE06 was 1.1 to 2.6 eV narrower than the measured band gap.", "Coordinates of k are in the reciprocal axes of the conventional cell.", "The remaining notes are on the crystal's structure and ground state.", "Without a U, the gap in r²SCAN+rVV10 of a compound with moments on an open d shell can be several times too narrow.", "r²SCAN+rVV10 can choose the wrong magnetic order, or give one to a crystal that really has none."], "structure": {"cell": {"a": 7.93, "b": 8.844, "c": 9.184, "alpha": 78.08, "beta": 67.36, "gamma": 82.25}, "sites": [["N", "2i", 0.0126, 0.3149, 0.2209], ["N", "2i", 0.1633, 0.6208, 0.928], ["N", "2i", 0.2887, 0.7718, 0.6684], ["H", "2i", 0.0516, 0.0607, 0.8732], ["H", "2i", 0.0967, 0.8542, 0.3882], ["H", "2i", 0.1326, 0.138, 0.3464], ["H", "2i", 0.1304, 0.3243, 0.3854], ["H", "2i", 0.1046, 0.315, 0.6469], ["H", "2i", 0.1957, 0.6744, 0.4524], ["H", "2i", 0.1974, 0.9811, 0.5573], ["H", "2i", 0.2618, 0.7801, 0.0142], ["H", "2i", 0.3144, 0.0356, 0.9967], ["H", "2i", 0.3208, 0.5831, 0.0689], ["H", "2i", 0.387, 0.8782, 0.4317], ["H", "2i", 0.4033, 0.4434, 0.6238], ["H", "2i", 0.4382, 0.9188, 0.7175], ["H", "2i", 0.4098, 0.2775, 0.1438], ["H", "2i", 0.4318, 0.2041, 0.4224], ["H", "2i", 0.4701, 0.4283, 0.2116], ["H", "2i", 0.4641, 0.7319, 0.1619], ["Mn", "2i", 0.1388, 0.3754, 0.9663], ["C", "2i", 0.048, 0.247, 0.3648], ["C", "2i", 0.1271, 0.784, 0.4892], ["C", "2i", 0.1488, 0.6963, 0.7869], ["C", "2i", 0.1618, 0.1371, 0.8356], ["C", "2i", 0.1907, 0.2701, 0.715], ["C", "2i", 0.2551, 0.8651, 0.5308], ["C", "2i", 0.2991, 0.124, 0.901], ["C", "2i", 0.3047, 0.669, 0.9701], ["C", "2i", 0.3469, 0.3392, 0.7042], ["C", "2i", 0.414, 0.2493, 0.8201], ["C", "2i", 0.453, 0.8012, 0.6911], ["C", "2i", 0.4836, 0.6847, 0.8262]], "relaxed_in": "r²SCAN+rVV10", "starting_structure": "a measured one from the Crystallography Open Database"}, "values": {"refractive_index_at_long_wavelengths": 1.69, "electronic_permittivity": 2.85, "refractive_index_at_589_nm": 1.71, "refractive_index_at_589_nm_by_polarisation": {"at 42° from b": 1.64, "at 47° from c": 1.75, "at 14° from a": 1.75}, "birefringence_at_long_wavelengths": 0.107, "birefringence_at_589_nm": 0.114, "abbe_number": 37, "onset_of_direct_absorption_at_1_per_μm_eV": 4.11, "onset_above_band_gap_eV": 0.02, "onset_of_direct_absorption_at_10_per_μm_eV": 5.55, "direct_absorption_at_589_nm_per_μm": 0, "efficiency_of_an_ideal_solar_cell_0.5_μm_thick_by_direct_absorption_percent": 0.0}, "ground_state": {"method": "r²SCAN+rVV10", "program": "dft", "energy_above_hull_meV_per_atom": 163, "magnetic_order": "antiferromagnetic"}, "notes_on_the_results": {"notes": ["Every transition is moved up by 1.51 eV, which makes the least direct gap 4.11 eV, as in HSE06. The band gap in HSE06 is 4.08 eV, and without phonons nothing is absorbed between the two.", "The transition across r²SCAN+rVV10's least direct gap, at the zone-boundary point k = (0.5, 0.5, 0.5), is weak: its Kane energy 2|p|²/m is 0.02 eV, as a mean over polarisations. The first transition at that point whose mean Kane energy is 1 eV or more lies 3.02 eV higher.", "Some polarisation reaches 1 per μm at 4.11 eV, and each has done so by 4.35 eV. But they don't all reach it at once until 5.01 eV.", "Up to 11 eV, the mean ε₂, smoothed by 0.1 eV, has peaks of 2.0 at 6.1 eV, 2.2 at 7.1 eV, 1.9 at 7.8 eV and 2.4 at 8.4 eV.", "The remaining notes are on the crystal's structure and ground state.", "Its volume ends 6% smaller than in the measured structure from which it began. The calculation leaves out thermal and zero-point expansion."]}, "run_times": {"this_property": ["HSE06 single point with band energies (66 atoms, 12 k-points, bands at 7 k-points, spin-polarised): 2.8 min on 16 vCPUs (Intel Xeon).", "r²SCAN+rVV10 single point with independent-particle optics (66 atoms, 80 k-points, 254 bands, k·p interpolation between the k-points, spin-polarised): 5.2 min on 16 vCPUs (Intel Xeon).", "r²SCAN+rVV10 single point with independent-particle optics (66 atoms, 80 k-points, 1 k-point for the optics, 100 empty bands, spin-polarised): 3.1 min on 16 vCPUs (Intel Xeon).", "Together these used 2.9 vCPU-hours."]}}